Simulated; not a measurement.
{"formula": "KBa2PaSe5", "space_group": "Immm", "property": "relaxed structure and formation energy", "method": {"name": "r²SCAN+rVV10", "program": "dft", "known_error": "On compounds of Pa to Cm in our tests, with or without rVV10, it missed over 50 measured formation enthalpies by 0.07 to 0.08 eV per atom and 147 volumes by 2.2% on average. Its competing phases and elements may have used any of our builds. Put on one zero, their energies agreed within 0.13 meV per atom in nine of ten, but about one magnetic run in fifty ended in another state."}, "notes": ["A learned potential took the relaxation's first steps, and DFT finished it. No distortion of lower symmetry was looked for, except any that an order of spins or orbitals brings, so the crystal may be unstable against one.", "The values with spin–orbit coupling rest on a further run, with no atom moved. All the others leave it out. With Pa to Cm we haven't tested the coupling's effect on the formation energy against measurement, and it can differ much between functionals and between programs.", "The hull is built from a list of measured and predicted phases of these elements, in the same method. Most of those were relaxed by a learned potential and then loosely by DFT, which in a few left the potential's cell as it was.", "In our tests the cohesive energies of Th to Cm missed by up to 1 eV per atom.", "A label such as Se1 counts that element's sites, in the structure's order.", "The formation energy is relative to bcc K, bcc Ba, tetragonal Pa and trigonal Se.", "Our list of phases has no other structure of this formula, so none was compared.", "Few compounds of Pa have been made, so a missing competing phase is likelier than usual.", "Protactinium has no stable isotope, so this crystal is radioactive.", "The gap in r²SCAN+rVV10 is typically 20 to 30% too narrow, by our tests.", "With spin–orbit coupling a gap in r²SCAN+rVV10 is usually too narrow, so it needn't be nearer the real one than the gap without."], "values": {"formation_energy_eV_per_atom": -1.901, "energy_above_hull_meV_per_atom": 66, "cohesive_energy_eV_per_atom": 4.76, "band_gap_eV": 1.31, "gap_is_direct": false, "least_direct_gap_eV": 1.41, "density_g_per_cm3": 4.81, "volume_Å3_per_atom": 36.04, "magnetic_order": "none", "formation_energy_with_spin_orbit_eV_per_atom": -1.909, "band_gap_with_spin_orbit_eV": 1.14, "least_direct_gap_with_spin_orbit_eV": 1.23, "dimensions_of_bonding": 3, "is_polar": false, "nearest_neighbours_Å": {"Pa–Se": 2.69, "Ba–Se": 3.19, "K–Se": 3.9}, "neighbours": {"K": "10 Se (2 at 3.90 and 8 at 3.94 Å)", "Ba": "7 Se (2 at 3.19, 1 at 3.25 and 4 at 3.49 Å)", "Pa": "6 Se (2 at 2.69 and 4 at 2.76 Å) [PaSe₆ octahedron, angles 85 to 95°]", "Se1": "2 Pa at 2.69 Å (180° apart), 2 Ba at 3.25 Å and 2 K at 3.90 Å", "Se2": "1 Pa at 2.76 Å, 3 Ba (1 at 3.19 and 2 at 3.49 Å) and 2 K at 3.94 Å"}, "lowest_mixture_of_other_formulas": [{"formula": "Ba5Pa3Se12", "space_group": "P-62m", "share_of_atoms": 0.494, "formation_energy_eV_per_atom": -2.054, "structure_is_by_analogy": true}, {"formula": "K3PaSe4", "space_group": "P2/c", "share_of_atoms": 0.296, "formation_energy_eV_per_atom": -1.612, "structure_is_by_analogy": true}, {"formula": "BaSe", "space_group": "Fm-3m", "share_of_atoms": 0.185, "formation_energy_eV_per_atom": -2.395, "structure_is_from": "the Materials Project"}, {"formula": "BaSe3", "space_group": "P-42_1m", "share_of_atoms": 0.025, "formation_energy_eV_per_atom": -1.266, "structure_is_from": "the Materials Project"}], "energy_above_that_mixture_meV_per_atom": 66}, "structure": {"cell": {"a": 5.372, "b": 7.806, "c": 15.469}, "sites": [["K", "2a", 0, 0, 0], ["Ba", "4j", 0.5, 0, 0.2901], ["Pa", "2c", 0.5, 0.5, 0], ["Se", "2d", 0.5, 0, 0.5], ["Se", "8l", 0, 0.2392, 0.3687]], "relaxed_in": "r²SCAN+rVV10", "before_relaxation": {"source": "a calculated one from the Alexandria database", "space_group": "Immm", "cell": {"a": 5.431, "b": 7.95, "c": 15.567}, "sites": [["K", "2a", 0, 0, 0], ["Ba", "4j", 0.5, 0, 0.2896], ["Pa", "2c", 0.5, 0.5, 0], ["Se", "2d", 0.5, 0, 0.5], ["Se", "8l", 0, 0.2363, 0.3687]]}}, "notes_on_the_results": {"notes": ["Through its 7 Se, Ba shares faces with 2 Pa, edges with 6 Ba, and corners with 1 Ba and 2 Pa. Through its 6 Se, Pa shares faces with 4 Ba, and corners with 4 Ba and 2 Pa (Pa–Se–Pa 180°). That count leaves out K.", "No moments survive from a start with parallel spins.", "The band gap is indirect, from the zone-boundary point k = (0, 0, 1) to a point near k = (0.4, 0, 0). The least direct gap lies at the zone-boundary point k = (0.5, 0, 0.5). Here k is in the reciprocal axes of the conventional cell."]}, "run_times": {"relaxation_and_ground_state": ["The learned potential PET-MAD, first guess at the structure, which DFT may not use (9 atoms): 10 s on 4 vCPUs (AMD EPYC).", "r²SCAN+rVV10 single point, 2 runs (9 atoms, 24 k-points): 18 s (spin-polarised) and 18 s on 4 vCPUs (Intel Xeon).", "r²SCAN+rVV10 relaxation (9 atoms, 24 k-points, 6 steps): 28 s on 4 vCPUs (Intel Xeon).", "r²SCAN+rVV10 relaxation (9 atoms, 135 k-points, 2 steps): 11 s on 16 vCPUs (Intel Xeon).", "r²SCAN+rVV10 single point with band energies (9 atoms, 36 k-points, bands at 49 k-points): 7 s on 16 vCPUs (Intel Xeon).", "r²SCAN+rVV10 single point with band energies (9 atoms, 36 k-points, bands at 33 k-points): 26 s on 4 vCPUs (Intel Xeon).", "r²SCAN+rVV10+SOC single point with band energies, 2 runs (9 atoms, 24 k-points): 16 s (bands at 9 k-points) and 20 s (with a search for the band edges over many further k-points) on 16 vCPUs (Intel Xeon).", "Together these used 21 vCPU-minutes."]}}